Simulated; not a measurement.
{"formula": "CsNa3P4O12·4H2O", "space_group": "Imm2", "property": "Seebeck coefficient against doping and temperature", "of": {"carriers": "electrons"}, "method": {"name": "Boltzmann equation at a constant relaxation time, on r²SCAN's bands with spin–orbit coupling", "program": "The DFT code and BoltzTraP2 26.3.1", "known_error": "In our only tests with gaps over 1 eV in r²SCAN, on three oxides and TiCoSb, whose gaps reach 2.2 eV, it fell short of all 14 measured coefficients, typically by a third."}, "notes": ["BoltzTraP2 interpolated the bands from 60 k-points that symmetry leaves distinct, and misses further points near the edges by about 1 meV.", "Each mass is that of one parabolic band with as many electrons and the same conductivity or Seebeck coefficient.", "The values without an axis are for grains of all orientations side by side.", "While one sign of carrier conducts, the coefficient depends on how the relaxation time changes with energy, and not on its length. The second set of values has scattering in proportion to the density of states, which in doped crystals missed measurements by more, nearly always falling short, and sometimes had the wrong sign.", "The highest power factor is sought among the dopings of 10¹⁷ to 10²¹ per cm³ that give the coefficient the carriers' own sign, and leave the Fermi level within 0.5 eV of the gap.", "Doping only moves the Fermi level in the static crystal's bands, which is crude at 10²¹ per cm³. Phonon drag and polarons are left out, and whether the crystal can be so doped or so heated isn't calculated.", "The remaining notes are on the crystal's structure and ground state.", "The gap in r²SCAN is typically 20 to 30% too narrow, by our tests."], "caution": "Some of these results are doubtful; see the notes after them.", "values": {"net_doping_per_cm3": [1e+18, 1e+19, 1e+20, 1e+21], "seebeck_coefficient_microvolt_per_K": {"300 K": [-414, -222, -73, null], "600 K": [-504, -308, -131, null], "900 K": [-557, -360, -174, null]}, "seebeck_coefficient_with_scattering_by_density_of_states_microvolt_per_K": {"300 K": [-364, -179, -49, null], "600 K": [-455, -261, -94, null], "900 K": [-508, -311, -131, null]}, "seebeck_coefficient_by_axis_microvolt_per_K": {"a": {"300 K": [-414, -222, -73, null], "600 K": [-504, -308, -131, null], "900 K": [-558, -361, -176, null]}, "b": {"300 K": [-413, -222, -73, null], "600 K": [-503, -307, -131, null], "900 K": [-556, -359, -174, null]}, "c": {"300 K": [-413, -222, -73, null], "600 K": [-503, -307, -130, null], "900 K": [-556, -359, -173, null]}}, "conductivity_over_relaxation_time_1e18_per_ohm_m_s": {"300 K": [0.052, 0.52, 5.0, null], "600 K": [0.051, 0.51, 4.9, null], "900 K": [0.049, 0.49, 4.8, null]}, "conductivity_over_relaxation_time_by_axis_1e18_per_ohm_m_s": {"a": {"300 K": [0.054, 0.54, 5.3, null], "600 K": [0.054, 0.53, 5.2, null], "900 K": [0.053, 0.52, 5.2, null]}, "b": {"300 K": [0.051, 0.51, 4.9, null], "600 K": [0.05, 0.5, 4.9, null], "900 K": [0.049, 0.49, 4.8, null]}, "c": {"300 K": [0.05, 0.49, 4.8, null], "600 K": [0.048, 0.48, 4.7, null], "900 K": [0.047, 0.47, 4.6, null]}}, "fermi_level_above_the_conduction_band_bottom_eV": {"300 K": [-0.06, 0.01, 0.14, null], "600 K": [-0.17, -0.05, 0.12, null], "900 K": [-0.31, -0.12, 0.1, null]}, "conductivity_mass_in_electron_masses": {"300 K": [0.54, 0.55, 0.56, null], "600 K": [0.56, 0.56, 0.57, null], "900 K": [0.57, 0.57, 0.58, null]}, "seebeck_mass_in_electron_masses": {"300 K": [0.54, 0.54, 0.54, null], "600 K": [0.54, 0.54, 0.54, null], "900 K": [0.54, 0.55, 0.55, null]}, "highest_power_factor_over_relaxation_time_1e10_W_per_m_K2_s": {"300 K": 3.1, "600 K": 8.5, "900 K": 15}, "doping_at_that_power_factor_per_cm3": {"300 K": 4e+19, "600 K": 9e+19, "900 K": 2e+20}, "seebeck_coefficient_at_that_power_factor_microvolt_per_K": {"300 K": -130, "600 K": -136, "900 K": -132}, "gap_of_these_bands_eV": 5.89}, "structure": {"cell": {"a": 7.765, "b": 14.376, "c": 6.949}, "sites": [["Cs", "2a", 0, 0, -0.0099], ["Na", "2b", 0, 0.5, 0.3217], ["Na", "4d", 0, 0.2795, 0.2729], ["H", "8e", 0.0993, 0.2444, 0.9038], ["H", "8e", 0.0989, 0.3598, 0.6557], ["P", "8e", 0.1952, 0.1018, 0.5039], ["O", "4c", 0.2016, 0, 0.4043], ["O", "4d", 0, 0.1066, 0.5802], ["O", "4d", 0, 0.2147, 0.9626], ["O", "4d", 0, 0.3696, 0.5718], ["O", "8e", 0.1962, 0.3953, 0.1789], ["O", "8e", 0.2215, 0.169, 0.3429]], "relaxed_in": "r²SCAN", "starting_structure": "a measured one from the Crystallography Open Database"}, "ground_state": {"method": "r²SCAN", "program": "dft", "energy_above_hull_meV_per_atom": 33, "magnetic_order": "none"}, "notes_on_the_results": {"notes": ["The bands have a gap of 5.89 eV, against a gap of 5.89 eV without spin–orbit coupling.", "Within 0.3 eV of their bottom, the conduction bands have minima at Γ (one valley).", "A null Seebeck coefficient at one doping is where the Fermi level would lie over 0.5 eV beyond the gap, which wasn't calculated."]}, "run_times": {"this_property": ["r²SCAN+SOC single point with band energies, 3 runs (32 atoms, 32 k-points): from 28 s (bands at 9 k-points) to 93 s (bands at 65 k-points) on 16 vCPUs (AMD EPYC), summing to 2.8 min.", "BoltzTraP2, band interpolation and Boltzmann transport (32 atoms, 34 bands, 60 irreducible k-points): 7 s on 4 vCPUs (AMD EPYC).", "BoltzTraP2, band interpolation and search for valleys (32 atoms, 34 bands, 60 irreducible k-points): 3 s on 4 vCPUs (AMD EPYC).", "Together these used 46 vCPU-minutes."]}}